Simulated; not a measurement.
{"formula": "RhPSe", "space_group": "Pmn2_1", "property": "relaxed structure and formation energy", "method": {"name": "r²SCAN", "program": "dft", "known_error": "On compounds other than oxides and halides in our tests, it missed measured formation enthalpies by 0.06 eV per atom and volumes by 1.6% on average. Its competing phases and elements may have used any of our builds. Put on one zero, their energies agreed within 0.13 meV per atom in nine of ten, but about one magnetic run in fifty ended in another state."}, "notes": ["A learned potential took the relaxation's first steps, and DFT finished it. No distortion of lower symmetry was looked for, except any that an order of spins or orbitals brings, so the crystal may be unstable against one.", "The hull is built from a list of measured and predicted phases of these elements, in the same method. Most of those were relaxed by a learned potential and then loosely by DFT, which in a few left the potential's cell as it was.", "In our tests the cohesive energies of 22 transition metals missed by 0.4 eV per atom on average, and a compound carries its elements' errors in proportion.", "The formation energy is relative to fcc Rh, black P (measured enthalpies usually start from red P or else from white P, which lies higher) and trigonal Se."], "caution": "Some of these results are doubtful; see the notes after them.", "structure": {"cell": {"a": 3.648, "b": 4.793, "c": 5.825}, "sites": [["Rh", "2a", 0, 0.225, 0], ["P", "2a", 0, 0.0468, 0.3744], ["Se", "2a", 0, 0.4387, 0.6117]], "relaxed_in": "r²SCAN", "before_relaxation": {"source": "a calculated one from the Alexandria database", "space_group": "Pmn2_1", "cell": {"a": 3.687, "b": 4.8, "c": 5.859}, "sites": [["Rh", "2a", 0, 0.2255, 0], ["P", "2a", 0, 0.0452, 0.3733], ["Se", "2a", 0, 0.44, 0.6116]]}}, "values": {"formation_energy_eV_per_atom": -0.712, "energy_above_hull_meV_per_atom": 45, "cohesive_energy_eV_per_atom": 4.5, "band_gap_eV": 0.11, "gap_is_direct": false, "least_direct_gap_eV": 1.1, "density_g_per_cm3": 6.94, "volume_Å3_per_atom": 16.97, "magnetic_order": "none", "dimensions_of_bonding": 3, "is_polar": true, "nearest_neighbours_Å": {"P–Se": 2.33, "Rh–P": 2.34}, "neighbours": {"Rh": "3 P (1 at 2.34 and 2 at 2.36 Å) and 3 Se (1 at 2.48 and 2 at 2.52 Å) [RhP₃Se₃ octahedron, angles 83 to 101°]", "P": "1 Se at 2.33 Å and 3 Rh (1 at 2.34 and 2 at 2.36 Å)", "Se": "1 P at 2.33 Å and 3 Rh (1 at 2.48 and 2 at 2.52 Å)"}, "shortest_distances_of_other_pairs_Å": {"Rh–Rh": 3.65}, "lowest_mixture_of_other_formulas": [{"formula": "RhP2", "space_group": "P2_1/c", "share_of_atoms": 0.5, "formation_energy_eV_per_atom": -0.741, "structure_is_from": "the Materials Project"}, {"formula": "RhSe2", "space_group": "Pnma", "share_of_atoms": 0.5, "formation_energy_eV_per_atom": -0.517, "structure_is_from": "the Materials Project"}], "energy_above_that_mixture_meV_per_atom": -83}, "measured": ["Measured on RhPSe (pyrite-type derivative): density 7.26 g/cm³ (298 K, ordered, X-ray density).", "Measured on RhPSe (pyrite type, P213): density 7.26 g/cm³ (298 K, ordered, X-ray density)."], "notes_on_the_results": {"notes": ["With a gap as narrow as this crystal's, r²SCAN can put the wrong valley lowest, as it does in Ge.", "Through its 3 Se, Rh shares corners with 6 Rh (Rh–Se–Rh 93 to 120°). That count leaves out P.", "The crystal lies 45 meV per atom above another structure of this formula, one from Alexandria in space group Pca2_1. That structure has a formation energy of −0.757 eV per atom and 16.5 Å³ per atom, and is listed with 12 atoms in its primitive cell. On its own mesh of k-points, that structure's gap is 1.3 eV in r²SCAN.", "Another structure of this formula, one from the Materials Project in space group P2_13, lies 25 meV per atom below the crystal.", "No moments survive from a start with parallel spins.", "The band gap is indirect, from a point near k = (0, 0.43, 0) to the zone-boundary point k = (0.5, 0, 0.5). The least direct gap lies at a point near k = (0.11, 0.5, 0). Here k is in the reciprocal axes of the conventional cell.", "In r²SCAN, a gap as narrow as this crystal's is often half the real one, or less."]}, "run_times": {"relaxation_and_ground_state": ["The learned potential PET-MAD, first guess at the structure, which DFT may not use (6 atoms): 14 s on 4 vCPUs (AMD EPYC).", "r²SCAN single point, 5 runs (6 atoms): from 5 s (120 k-points, light settings) to 9 s (360 k-points) on 4 vCPUs (AMD EPYC), summing to 39 s.", "r²SCAN relaxation (6 atoms, 180 k-points, 6 steps): 15 s on 4 vCPUs (AMD EPYC).", "r²SCAN single point with band energies, 4 runs (6 atoms, 224 k-points): from 6 s (bands at 7 k-points) to 17 s (bands at 223 k-points) on 4 vCPUs (AMD EPYC), summing to 43 s.", "Together these used 7.4 vCPU-minutes."]}}